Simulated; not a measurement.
{"material": "PbZr₀.₇₅Sn₀.₂₅O₃/LaIn₀.₂₅Lu₀.₇₅O₃ on PbZr₀.₇₅Sn₀.₂₅O₃(001)", "family": "junctions of perovskite oxides", "design": {"substrate": "PbZr0.75Sn0.25O3", "face": "001", "first": "PbZr0.75Sn0.25O3", "second": "LaIn0.25Lu0.75O3"}, "junction": "PbZr₀.₇₅Sn₀.₂₅O₃/LaIn₀.₂₅Lu₀.₇₅O₃ on PbZr₀.₇₅Sn₀.₂₅O₃(001)", "structure": "perovskite", "substrate": "PbZr₀.₇₅Sn₀.₂₅O₃", "face": "(001)", "method": {"program": "dft", "version": "0.2.0 for most permittivities and relaxations of superlattices", "settings": "PAW at 520 eV. Each layer is relaxed in r²SCAN as a strained bulk crystal. Its band edges are those of a dielectric-dependent hybrid, which is PBE0 with its share of exact exchange set once to the inverse of the layer's electronic permittivity in r²SCAN. r²SCAN adds the shifts from a finer k-mesh and from spin–orbit coupling. The potentials at the atoms of an r²SCAN superlattice line up the two layers, whose middles are held while the interfaces relax, and the barriers are the mean of its two interfaces'."}, "check_against_measurements": {"summary": "The barrier for holes was compared with five measured junctions (Schafranek et al., 2011; Treske et al., 2015; Baniecki et al., 2017; Kim et al., 2019; Hoffmann et al., 2026), which are too few for a verdict. Two of the five are photoemission values that their authors think 0.3 and 0.4 eV too small, and two more junctions were left out since laboratories disagree. Its mean error was 0.58 eV in a value, more than the measured values' mean size of 0.34 eV, and 0.43 eV in a change between two junctions, which beats predicting no change (0.73 eV) only through one of the five. Two barriers calculated as 1.1 eV were measured as 0.16 and 0.30 eV, and one calculated as −0.54 eV as 0.15 eV. HSE06, which hadn't been chosen beforehand, did better on the same five, with 0.37 eV in a value and 0.16 eV in a change. The barrier for electrons did worse than predicting no change, with a mean error of 1.2 eV on six junctions, whose values were derived from valence offsets and gaps, or from tunnelling fits that their authors call underestimates (Kim et al., 2017 and 2019; Cho et al., 2021). Alloys and the gaps are unchecked.", "properties": {"barrier for holes": {"bar": "missed, with too few cases, an error in a change of 0.43 eV, against a bar of 0.35 and 0.73 for predicting no change, and an error in a value of 0.58 eV, against a bar of 0.17", "least_change_taken_as_resolved": "0.75 eV"}}, "failed": {"barrier for electrons": "an error in a change of 0.83 eV, against a bar of 0.13 and 0.27 for predicting no change"}}, "warnings": "An alloy is one small ordered cell, the interfaces are undoped, and the atoms don't vibrate. Whether a layer could be grown, or would relax its strain, separate or take another structure, is untested. Each bulk layer keeps a centre of inversion, so a ferroelectric is calculated unpolarised. The superlattice's free planes can polarise. In five junctions with a titanate, barring their moves in the plane changed the r²SCAN line-up by up to 0.05 eV. Relaxed in the DFT code's r²SCAN, eleven alloys' lattice constants lay from 0.1% below to 0.8% above the interpolated ones, so an alloy's strains can be out by that much. Two B cations in equal amounts are in rock-salt order, whose gap may be far from a random alloy's. The layers share an AO plane at one interface and a BO₂ plane at the other, and the barriers are the mean of the two. Those planes leave no charge even where the cations' valences differ, so any electron gas is left out.", "definitions": "The barrier for electrons is the second layer's conduction edge less the first's, and that for holes is the first's valence edge less the second's. Of the four methods, the last is the result, and the only one that the check against measurements speaks of. The substrate only sets the lattice in the plane. Strain is positive under tension, against a lattice that in an alloy is interpolated linearly between calculated ones.", "barriers_from_the_first_layer_into_the_second_eV": {"r²SCAN": {"electrons": 1.477, "holes": -0.238}, "HSE06": {"electrons": 1.613, "holes": 0.32}, "dielectric-dependent hybrid": {"electrons": 1.76, "holes": 0.565}, "that hybrid with spin–orbit coupling": {"electrons": 2.09, "holes": 0.35}}, "calculated_alignment": "straddling (type I)", "layers": [{"material": "PbZr₀.₇₅Sn₀.₂₅O₃", "is_an_ordered_model_of_an_alloy": true, "strains_along_the_cell_vectors_in_the_plane_percent": [0.0, 0.0], "principal_strains_in_the_plane_percent": [0.0, 0.0], "strain_along_the_growth_percent": -0.07, "mean_bonds_A": {"Zr–O": 2.102, "Sn–O": 2.074}, "mean_B_O_B_angles_degrees": {"in the plane": 158.6, "across the plane": 158.7}, "electronic_permittivity_r2scan": 5.82, "share_of_exact_exchange": 0.172, "orbitals_of_the_edges_r2scan": {"valence": {"O 2p": 0.756, "Pb 6s": 0.234}, "conduction": {"O 2s": 0.207, "O 2p": 0.083, "Zr 5s": 0.013, "Zr 4d": 0.123, "Sn 5s": 0.063, "Pb 6p": 0.506}}, "gap_eV": {"r²SCAN": 3.167, "HSE06": 3.79, "dielectric-dependent hybrid": 3.916, "that hybrid with spin–orbit coupling": 3.6}, "structure_before_relaxing_A": {"symbols": ["O", "O", "O", "O", "O", "O", "O", "O", "O", "O", "O", "O", "Zr", "Zr", "Zr", "Sn", "Pb", "Pb", "Pb", "Pb"], "cell": [[5.824, 0.0, 0.0], [0.0, 5.824, 0.0], [0.0, 0.0, 8.236]], "positions": [[1.3104, 1.6016, -0.205909], [4.2224, 1.3104, 0.205909], [1.6016, 4.5136, -0.205909], [4.5136, 4.2224, 0.205909], [0.291187, 0.0, 2.059], [2.620813, 2.912, 2.059], [1.3104, 1.6016, 4.323909], [4.2224, 1.3104, 3.912091], [1.6016, 4.5136, 4.323909], [4.5136, 4.2224, 3.912091], [-0.291187, 0.0, 6.177], [3.203187, 2.912, 6.177], [0.0, 0.0, 0.0], [2.912, 2.912, 0.0], [0.0, 0.0, 4.118], [2.912, 2.912, 4.118], [2.912, 0.0, 2.059], [0.0, 2.912, 2.059], [2.912, 0.0, 6.177], [0.0, 2.912, 6.177]]}, "structure_after_relaxing_A": {"symbols": ["O", "O", "O", "O", "O", "O", "O", "O", "O", "O", "O", "O", "Zr", "Zr", "Zr", "Sn", "Pb", "Pb", "Pb", "Pb"], "cell": [[5.824, 0.0, 0.0], [0.0, 5.824, 0.0], [0.002692, -0.005853, 8.229837]], "positions": [[1.229408, 1.679616, 7.95072], [4.139786, 1.230312, 0.28419], [1.686906, 4.587835, 7.945647], [4.597283, 4.138531, 0.279117], [0.384905, 0.034073, 2.059483], [2.528073, 2.953161, 2.074018], [1.339553, 1.591384, 4.416077], [4.223723, 1.333445, 3.817416], [1.602968, 4.484702, 4.412421], [4.487139, 4.226763, 3.81376], [5.441786, -0.039926, 6.170354], [3.298619, 2.864986, 6.155819], [0.0, 0.0, -0.0], [2.912, 2.912, 0.0], [0.001346, -0.002927, 4.114919], [2.913346, 2.909073, 4.114919], [2.944706, -0.071056, 2.078609], [-0.039963, 2.846405, 2.071932], [2.881986, 0.065203, 6.151228], [0.042655, 2.971741, 6.157905]]}}, {"material": "LaIn₀.₂₅Lu₀.₇₅O₃", "is_an_ordered_model_of_an_alloy": true, "strains_along_the_cell_vectors_in_the_plane_percent": [-1.22, -1.22], "principal_strains_in_the_plane_percent": [-1.22, -1.22], "strain_along_the_growth_percent": 1.25, "mean_bonds_A": {"In–O": 2.176, "Lu–O": 2.196}, "warning": "The spin–orbit shift of a valence edge with Lu 4f in it is r²SCAN's, and is too large. In LaLuO₃ the DFT code gives 0.21 eV in r²SCAN, and 0.04 eV in the hybrid itself.", "mean_B_O_B_angles_degrees": {"in the plane": 143.1, "across the plane": 142.1}, "electronic_permittivity_r2scan": 4.39, "share_of_exact_exchange": 0.228, "orbitals_of_the_edges_r2scan": {"valence": {"O 2p": 0.663, "Lu 5p": 0.008, "Lu 4f": 0.301, "La 5d": 0.017, "La 4f": 0.007}, "conduction": {"O 2s": 0.179, "O 2p": 0.079, "In 5s": 0.156, "Lu 5s": 0.008, "Lu 6s": 0.063, "Lu 5d": 0.054, "La 5s": 0.019, "La 6s": 0.235, "La 5d": 0.024, "La 4f": 0.183}}, "gap_eV": {"r²SCAN": 4.406, "HSE06": 5.724, "dielectric-dependent hybrid": 6.241, "that hybrid with spin–orbit coupling": 6.04}, "structure_before_relaxing_A": {"symbols": ["O", "O", "O", "O", "O", "O", "O", "O", "O", "O", "O", "O", "In", "Lu", "Lu", "Lu", "La", "La", "La", "La"], "cell": [[5.824, 0.0, 0.0], [0.0, 5.824, 0.0], [0.0, 0.0, 8.399696]], "positions": [[1.3104, 1.6016, -0.209998], [4.2224, 1.3104, 0.209998], [1.6016, 4.5136, -0.209998], [4.5136, 4.2224, 0.209998], [0.291193, 0.0, 2.099924], [2.620807, 2.912, 2.099924], [1.3104, 1.6016, 4.409845], [4.2224, 1.3104, 3.98985], [1.6016, 4.5136, 4.409845], [4.5136, 4.2224, 3.98985], [-0.291193, 0.0, 6.299772], [3.203193, 2.912, 6.299772], [0.0, 0.0, 0.0], [2.912, 2.912, 0.0], [0.0, 0.0, 4.199848], [2.912, 2.912, 4.199848], [2.912, 0.0, 2.099924], [0.0, 2.912, 2.099924], [2.912, 0.0, 6.299772], [0.0, 2.912, 6.299772]]}, "structure_after_relaxing_A": {"symbols": ["O", "O", "O", "O", "O", "O", "O", "O", "O", "O", "O", "O", "In", "Lu", "Lu", "Lu", "La", "La", "La", "La"], "cell": [[5.824, 0.0, 0.0], [0.0, 5.824, 0.0], [0.029687, -0.02696, 8.442577]], "positions": [[1.174545, 1.71881, 7.93747], [4.093822, 1.157474, 0.530681], [1.759865, 4.639566, 7.911896], [4.679143, 4.07823, 0.505108], [0.691025, 0.253684, 2.106333], [2.249851, 3.164324, 2.108044], [1.162715, 1.752357, 4.782994], [4.070104, 1.129205, 3.670131], [1.783583, 4.667835, 4.772446], [4.690972, 4.044683, 3.659583], [5.162662, -0.280644, 6.336245], [3.603837, 2.632716, 6.334533], [-0.0, -0.0, 0.0], [2.912, 2.912, 0.0], [0.014844, -0.01348, 4.221289], [2.926844, 2.89852, 4.221289], [3.008862, -0.262576, 2.098288], [-0.066333, 2.637038, 2.078425], [2.844826, 0.235616, 6.344289], [0.09602, 3.160002, 6.364152]]}}], "superlattice": {"thicknesses_A": {"LaIn₀.₂₅Lu₀.₇₅O₃": 23.2, "PbZr₀.₇₅Sn₀.₂₅O₃": 26.7}, "atoms_held": [1, 3, 6, 8, 11, 14, 17, 20, 23, 26, 29, 31, 34, 36, 39, 42, 45, 48, 51, 53, 56, 59, 63, 66, 70, 73, 76, 79, 82, 85, 89, 92, 95, 98, 102, 105, 108, 111, 115, 118], "structure_before_relaxing_A": {"symbols": ["O", "O", "O", "O", "O", "O", "O", "O", "O", "O", "O", "O", "O", "O", "O", "O", "O", "O", "O", "O", "O", "O", "O", "O", "O", "O", "O", "O", "O", "O", "O", "O", "O", "In", "In", "In", "Lu", "Lu", "Lu", "Lu", "Lu", "Lu", "Lu", "Lu", "La", "La", "La", "La", "La", "La", "La", "La", "La", "La", "La", "O", "O", "O", "O", "O", "O", "O", "O", "O", "O", "O", "O", "O", "O", "O", "O", "O", "O", "O", "O", "O", "O", "O", "O", "O", "O", "O", "O", "O", "O", "O", "O", "O", "O", "O", "O", "O", "O", "O", "Zr", "Zr", "Zr", "Zr", "Zr", "Zr", "Zr", "Zr", "Zr", "Zr", "Sn", "Sn", "Sn", "Pb", "Pb", "Pb", "Pb", "Pb", "Pb", "Pb", "Pb", "Pb", "Pb", "Pb", "Pb", "Pb"], "cell": [[5.824, 0.0, 0.0], [0.0, 5.824, 0.0], [0.090388, -0.093162, 49.964057]], "positions": [[1.235246, 1.652608, 49.45895], [1.174545, 1.71881, 7.93747], [1.204232, 1.69185, 16.380047], [4.123509, 1.130514, 8.973258], [4.153196, 1.103554, 17.415835], [1.820566, 4.573364, 49.433376], [1.759865, 4.639566, 7.911896], [1.789552, 4.612606, 16.354473], [4.70883, 4.05127, 8.947685], [4.738517, 4.02431, 17.390262], [0.691025, 0.253684, 2.106333], [0.720712, 0.226724, 10.54891], [0.750399, 0.199764, 18.991487], [2.249851, 3.164324, 2.108044], [2.279538, 3.137364, 10.550621], [2.309225, 3.110404, 18.993198], [1.162715, 1.752357, 4.782994], [1.192402, 1.725397, 13.225571], [1.222089, 1.698437, 21.668148], [4.070104, 1.129205, 3.670131], [4.099791, 1.102245, 12.112708], [4.129478, 1.075285, 20.555285], [1.783583, 4.667835, 4.772446], [1.81327, 4.640875, 13.215023], [1.842957, 4.613915, 21.6576], [4.690972, 4.044683, 3.659583], [4.720659, 4.017723, 12.10216], [4.750346, 3.990763, 20.544737], [5.162662, 5.543356, 6.336245], [5.192349, 5.516396, 14.778822], [3.603837, 2.632716, 6.334533], [3.633524, 2.605756, 14.77711], [3.663211, 2.578796, 23.219687], [-0.0, 0.0, -0.0], [0.029687, 5.79704, 8.442577], [0.059374, 5.77008, 16.885154], [2.941687, 2.88504, 8.442577], [2.971374, 2.85808, 16.885154], [0.014844, 5.81052, 4.221289], [0.044531, 5.78356, 12.663866], [0.074218, 5.7566, 21.106443], [2.926844, 2.89852, 4.221289], [2.956531, 2.87156, 12.663866], [2.986218, 2.8446, 21.106443], [3.008862, 5.561424, 2.098288], [3.038549, 5.534464, 10.540865], [3.068236, 5.507504, 18.983442], [5.757667, 2.637038, 2.078425], [5.787354, 2.610078, 10.521002], [5.817041, 2.583118, 18.963579], [2.844826, 0.235616, 6.344289], [2.874513, 0.208656, 14.786866], [0.09602, 3.160002, 6.364152], [0.125707, 3.133042, 14.806729], [0.155394, 3.106082, 23.249306], [1.309028, 1.609866, 24.995429], [1.31172, 1.604013, 33.225266], [1.314412, 1.59816, 41.455103], [4.222098, 1.154709, 25.558736], [4.22479, 1.148856, 33.788573], [4.227482, 1.143003, 42.01841], [4.139786, 1.230312, 0.28419], [1.766526, 4.518085, 24.990356], [1.769218, 4.512232, 33.220193], [1.77191, 4.506379, 41.45003], [4.679595, 4.062928, 25.553663], [4.682287, 4.057075, 33.7835], [4.684979, 4.051222, 42.013337], [4.597283, 4.138531, 0.279117], [0.467217, -0.04153, 27.334029], [0.469909, -0.047383, 35.563866], [0.472601, -0.053236, 43.793703], [2.610385, 2.877558, 27.348564], [2.613077, 2.871705, 35.578401], [2.615769, 2.865852, 43.808238], [1.421865, 1.515781, 29.690623], [1.424557, 1.509928, 37.92046], [1.427249, 1.504075, 46.150297], [4.306035, 1.257842, 29.091962], [4.308727, 1.251989, 37.321799], [4.311419, 1.246136, 45.551636], [1.68528, 4.409099, 29.686967], [1.687972, 4.403246, 37.916804], [1.690664, 4.397393, 46.146641], [4.569451, 4.15116, 29.088306], [4.572143, 4.145307, 37.318143], [4.574835, 4.139454, 45.54798], [5.521406, 5.714324, 23.215063], [5.524098, 5.708471, 31.4449], [5.52679, 5.702618, 39.674737], [5.529482, 5.696765, 47.904574], [3.380931, 2.789383, 31.430365], [3.383623, 2.78353, 39.660202], [3.386315, 2.777677, 47.890039], [0.082312, 5.748397, 25.274546], [0.085004, 5.742544, 33.504383], [0.087696, 5.736691, 41.73422], [2.994312, 2.836397, 25.274546], [2.997004, 2.830544, 33.504383], [2.999696, 2.824691, 41.73422], [2.912, 2.912, -0.0], [0.083658, 5.74547, 29.389465], [0.08635, 5.739617, 37.619302], [0.089042, 5.733764, 45.849139], [2.995658, 2.83347, 29.389465], [2.99835, 2.827617, 37.619302], [3.001042, 2.821764, 45.849139], [3.027018, 5.677341, 27.353155], [3.02971, 5.671488, 35.582992], [3.032402, 5.665635, 43.812829], [5.866349, 2.770802, 27.346478], [5.869041, 2.764949, 35.576315], [5.871733, 2.759096, 43.806152], [2.961606, -0.004547, 23.195937], [2.964298, -0.0104, 31.425774], [2.96699, -0.016253, 39.655611], [2.969682, -0.022106, 47.885448], [0.124967, 2.896138, 31.432451], [0.127659, 2.890285, 39.662288], [0.130351, 2.884432, 47.892125]]}, "structure_after_relaxing_A": {"symbols": ["O", "O", "O", "O", "O", "O", "O", "O", "O", "O", "O", "O", "O", "O", "O", "O", "O", "O", "O", "O", "O", "O", "O", "O", "O", "O", "O", "O", "O", "O", "O", "O", "O", "In", "In", "In", "Lu", "Lu", "Lu", "Lu", "Lu", "Lu", "Lu", "Lu", "La", "La", "La", "La", "La", "La", "La", "La", "La", "La", "La", "O", "O", "O", "O", "O", "O", "O", "O", "O", "O", "O", "O", "O", "O", "O", "O", "O", "O", "O", "O", "O", "O", "O", "O", "O", "O", "O", "O", "O", "O", "O", "O", "O", "O", "O", "O", "O", "O", "O", "Zr", "Zr", "Zr", "Zr", "Zr", "Zr", "Zr", "Zr", "Zr", "Zr", "Sn", "Sn", "Sn", "Pb", "Pb", "Pb", "Pb", "Pb", "Pb", "Pb", "Pb", "Pb", "Pb", "Pb", "Pb", "Pb"], "cell": [[5.824, 0.0, 0.0], [0.0, 5.824, 0.0], [0.090388, -0.093162, 49.964057]], "positions": [[1.251849, 1.740759, 49.788074], [1.174545, 1.71881, 7.93747], [1.203617, 1.688149, 16.368242], [4.123509, 1.130514, 8.973258], [4.141814, 1.09528, 17.401439], [1.958199, 4.630161, 49.781372], [1.759865, 4.639566, 7.911896], [1.7858, 4.610369, 16.35114], [4.70883, 4.05127, 8.947685], [4.729852, 4.026604, 17.403165], [0.644876, 0.225648, 2.142322], [0.720712, 0.226724, 10.54891], [0.736193, 0.189653, 18.971675], [2.322637, 3.116605, 2.079797], [2.279538, 3.137364, 10.550621], [2.311799, 3.105485, 18.981447], [1.158243, 1.765323, 4.770293], [1.192402, 1.725397, 13.225571], [1.051997, 1.831895, 21.490116], [4.069494, 1.13368, 3.671791], [4.099791, 1.102245, 12.112708], [4.113115, 1.085765, 20.510299], [1.794669, 4.677986, 4.747902], [1.81327, 4.640875, 13.215023], [1.796041, 4.59342, 21.568491], [4.701539, 4.037965, 3.680272], [4.720659, 4.017723, 12.10216], [4.715438, 3.998799, 20.605324], [5.159566, 5.542676, 6.34666], [5.192349, 5.516396, 14.778822], [3.603601, 2.630038, 6.334706], [3.633524, 2.605756, 14.77711], [3.556682, 2.829513, 23.255688], [0.034063, -0.046031, 0.051801], [0.029687, 5.79704, 8.442577], [0.051735, 5.771874, 16.878155], [2.941687, 2.88504, 8.442577], [2.970163, 2.851439, 16.880964], [0.000519, 5.813035, 4.237275], [0.044531, 5.78356, 12.663866], [0.064946, 5.777091, 21.062851], [2.942204, 2.900521, 4.230912], [2.956531, 2.87156, 12.663866], [2.948431, 2.801499, 21.089956], [2.986199, 5.576889, 2.085648], [3.038549, 5.534464, 10.540865], [3.053702, 5.489327, 18.964621], [5.770108, 2.642291, 2.084043], [5.787354, 2.610078, 10.521002], [5.811936, 2.591692, 18.991944], [2.841241, 0.234238, 6.344658], [2.874513, 0.208656, 14.786866], [0.095944, 3.158426, 6.364968], [0.125707, 3.133042, 14.806729], [0.119998, 3.121205, 23.156402], [1.280535, 1.644442, 24.879757], [1.31172, 1.604013, 33.225266], [1.295587, 1.624462, 41.463976], [4.223618, 1.178016, 25.592998], [4.22479, 1.148856, 33.788573], [4.237179, 1.164005, 42.012808], [4.143153, 1.308633, 0.535747], [1.664127, 4.444113, 24.872085], [1.769218, 4.512232, 33.220193], [1.779471, 4.530571, 41.463322], [4.670794, 4.07683, 25.54298], [4.682287, 4.057075, 33.7835], [4.660676, 4.082882, 42.004479], [4.557535, 4.146949, 0.551577], [0.420507, -0.216252, 27.326113], [0.469909, -0.047383, 35.563866], [0.463898, 0.054341, 43.799157], [2.651548, 2.750879, 27.353279], [2.613077, 2.871705, 35.578401], [2.618685, 2.904025, 43.802227], [1.489171, 1.458979, 29.684589], [1.424557, 1.509928, 37.92046], [1.440113, 1.513795, 46.110962], [4.326082, 1.280609, 29.129035], [4.308727, 1.251989, 37.321799], [4.380404, 1.324617, 45.538338], [1.625912, 4.359155, 29.710355], [1.687972, 4.403246, 37.916804], [1.685003, 4.403614, 46.094381], [4.540855, 4.187862, 29.10536], [4.572143, 4.145307, 37.318143], [4.498983, 4.221321, 45.579848], [5.418889, 5.563288, 23.2499], [5.52343, 5.638187, 31.444756], [5.52679, 5.702618, 39.674737], [5.586117, 5.942082, 47.911312], [3.385853, 2.784689, 31.435004], [3.383623, 2.78353, 39.660202], [3.312236, 2.940548, 47.908517], [0.064836, 5.843033, 25.251162], [0.085004, 5.742544, 33.504383], [0.080524, 5.719314, 41.733787], [3.00532, 2.880295, 25.256903], [2.997004, 2.830544, 33.504383], [3.006805, 2.82034, 41.735414], [2.894323, 2.889853, 0.014935], [0.104689, 5.799029, 29.395417], [0.08635, 5.739617, 37.619302], [0.073834, 5.678489, 45.861762], [2.993928, 2.866715, 29.396844], [2.99835, 2.827617, 37.619302], [3.006043, 2.803905, 45.840612], [3.073084, 5.932494, 27.403095], [3.02971, 5.671488, 35.582992], [3.020951, 5.59921, 43.811794], [5.853472, 3.070967, 27.355994], [5.869041, 2.764949, 35.576315], [5.908239, 2.602812, 43.80993], [2.923789, -0.006072, 23.150057], [2.972051, 0.028369, 31.436304], [2.96699, -0.016253, 39.655611], [2.962641, -0.28524, 47.868306], [0.112173, 2.99759, 31.442042], [0.127659, 2.890285, 39.662288], [0.139811, 2.545835, 47.871961]]}}, "run_times": ["r²SCAN relaxation of a strained layer in the DFT code, 4 runs (20 atoms): 70 to 150 s each on 16 vCPUs (AMD EPYC, Intel Xeon).", "r²SCAN bands and permittivity of a strained layer in the DFT code, 2 runs (20 atoms): 182 to 201 s each on 16 vCPUs (Intel Xeon).", "r²SCAN, HSE06, dielectric-dependent hybrid and spin–orbit levels of a strained layer in the DFT code, 2 runs (20 atoms): 244 to 558 s each on 16 vCPUs (AMD EPYC, Intel Xeon).", "r²SCAN relaxation of the superlattice (120 atoms): 1,039 s on 16 vCPUs (Intel Xeon)."]}